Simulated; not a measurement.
{"formula": "RbNdSe2", "space_group": "R-3m", "property": "Seebeck coefficient against doping and temperature", "of": {"carriers": "electrons"}, "method": {"name": "Boltzmann equation at a constant relaxation time, on r²SCAN's bands with spin–orbit coupling and without rVV10", "program": "VASP 6.6.1 and BoltzTraP2 26.3.1", "known_error": "In our only tests with gaps over 1 eV in r²SCAN, on three oxides and TiCoSb, whose gaps reach 2.2 eV, it fell short of all 14 measured coefficients, typically by a third."}, "notes": ["The bands are VASP's, with its own PAW files, since our DFT code can't give spin–orbit coupling with the PAW files that we made to hold 4f in the core. So their gap without the coupling can differ from the ground state's.", "BoltzTraP2 interpolated the bands from 247 k-points that symmetry leaves distinct, and misses further points near the edges by about 1 meV.", "Each mass is that of one parabolic band with as many electrons and the same conductivity or Seebeck coefficient.", "The values without an axis are for grains of all orientations side by side.", "While one sign of carrier conducts, the coefficient depends on how the relaxation time changes with energy, and not on its length. The second set of values has scattering in proportion to the density of states, which in doped crystals missed measurements by more, nearly always falling short, and sometimes had the wrong sign.", "The highest power factor is sought among the dopings of 10¹⁷ to 10²¹ per cm³ that give the coefficient the carriers' own sign, and leave the Fermi level within 0.5 eV of the gap.", "Doping only moves the Fermi level in the static crystal's bands, which is crude at 10²¹ per cm³. Phonon drag and polarons are left out, and whether the crystal can be so doped or so heated isn't calculated.", "The remaining notes are on the crystal's structure and ground state.", "Nd is calculated as trivalent, with its 4f electrons held in the core, so their moment and levels are left out. Its PAW file is pslibrary's, regenerated with an added f projector that was set by agreement with VASP.", "The gap in r²SCAN+rVV10 is usually too narrow, but the 4f levels that are left out, above all Pr's and Tb's, can really lie inside a wide gap, and make the real one narrower still."], "structure": {"cell": {"a": 4.335, "c": 23.738}, "sites": [["Rb", "3a", 0, 0, 0], ["Nd", "3b", 0, 0, 0.5], ["Se", "6c", 0, 0, 0.2346]], "relaxed_in": "r²SCAN+rVV10", "starting_structure": "a measured one from the Crystallography Open Database"}, "values": {"net_doping_per_cm3": [1e+18, 1e+19, 1e+20, 1e+21], "seebeck_coefficient_microvolt_per_K": {"300 K": [-532, -335, -154, -43], "600 K": [-624, -426, -234, -83], "900 K": [-679, -481, -286, -118]}, "seebeck_coefficient_with_scattering_by_density_of_states_microvolt_per_K": {"300 K": [-480, -285, -113, -19], "600 K": [-571, -373, -184, -43], "900 K": [-623, -425, -231, -70]}, "seebeck_coefficient_by_axis_microvolt_per_K": {"a": {"300 K": [-533, -336, -155, -45], "600 K": [-626, -429, -237, -88], "900 K": [-684, -486, -292, -125]}, "c": {"300 K": [-529, -333, -150, -35], "600 K": [-616, -418, -225, -65], "900 K": [-662, -464, -268, -88]}}, "conductivity_over_relaxation_time_1e18_per_ohm_m_s": {"300 K": [0.052, 0.52, 5.1, 45], "600 K": [0.05, 0.49, 4.9, 43], "900 K": [0.047, 0.47, 4.6, 42]}, "conductivity_over_relaxation_time_by_axis_1e18_per_ohm_m_s": {"a": {"300 K": [0.059, 0.59, 5.8, 53], "600 K": [0.057, 0.57, 5.6, 52], "900 K": [0.055, 0.55, 5.4, 51]}, "c": {"300 K": [0.038, 0.38, 3.7, 29], "600 K": [0.035, 0.35, 3.4, 27], "900 K": [0.031, 0.31, 3.0, 24]}}, "fermi_level_above_the_conduction_band_bottom_eV": {"300 K": [-0.09, -0.03, 0.04, 0.25], "600 K": [-0.25, -0.13, 0.01, 0.23], "900 K": [-0.42, -0.24, -0.05, 0.21]}, "conductivity_mass_in_electron_masses": {"300 K": [0.54, 0.54, 0.55, 0.63], "600 K": [0.57, 0.57, 0.58, 0.65], "900 K": [0.6, 0.6, 0.61, 0.68]}, "seebeck_mass_in_electron_masses": {"300 K": [1.3, 1.3, 1.4, 1.4], "600 K": [1.4, 1.4, 1.4, 1.5], "900 K": [1.4, 1.4, 1.4, 1.5]}, "highest_power_factor_over_relaxation_time_1e10_W_per_m_K2_s": {"300 K": 12, "600 K": 33, "900 K": 59}, "doping_at_that_power_factor_per_cm3": {"300 K": 1e+20, "600 K": 4e+20, "900 K": 7e+20}, "seebeck_coefficient_at_that_power_factor_microvolt_per_K": {"300 K": -130, "600 K": -136, "900 K": -139}, "gap_of_these_bands_eV": 2.07}, "ground_state": {"method": "r²SCAN+rVV10", "program": "our DFT code", "energy_above_hull_meV_per_atom": 0, "magnetic_order_without_4f_moments": "none"}, "notes_on_the_results": {"notes": ["The bands have a gap of 2.07 eV, against a gap of 2.22 eV without spin–orbit coupling. The 4f electrons of Nd are held in the core. That leaves out their moments, which would scatter the carriers, and their levels, which may lie in the gap and trap them.", "Within 0.3 eV of their bottom, the conduction bands have minima at the zone-boundary point k = (0, 0.5, 1) (3 valleys). Here k is in the reciprocal axes of the conventional cell. Valleys with a barrier of under 15 meV between them count as one."]}, "run_times": {"this_property": ["VASP, r²SCAN single point, 2 runs (4 atoms): 18 s (49 k-points, light settings) and 40 s (196 k-points) on 4 vCPUs (AMD EPYC).", "VASP, r²SCAN single point with band energies (4 atoms, 81 k-points, bands at 59 k-points): 62 s on 4 vCPUs (AMD EPYC).", "VASP, r²SCAN+SOC single point with band energies, 3 runs (4 atoms, 81 k-points): from 6.3 min (bands at 42 k-points) to 18 min (bands at 146 k-points) on 4 vCPUs (AMD EPYC), summing to 40 min.", "BoltzTraP2, band interpolation and Boltzmann transport (4 atoms, 5 bands, 247 irreducible k-points): 5 s on 4 vCPUs (AMD EPYC).", "BoltzTraP2, band interpolation and search for valleys (4 atoms, 5 bands, 247 irreducible k-points): 4 s on 4 vCPUs (AMD EPYC).", "Together these used 2.8 vCPU-hours."]}}